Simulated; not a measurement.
{"material": "amorphous Be₀.₇Y₀.₃O₁.₁₅ on monolayer MoS₂", "family": "amorphous insulators on monolayer channels", "design": {"channel": "MoS2", "host": "Be", "guest": "Y", "share": 0.3, "nitrogen": 0}, "what": "band alignment of amorphous Be₀.₇Y₀.₃O₁.₁₅ and monolayer MoS₂, as the mean of 16 stacks", "method": "A stack is periodic, with one perfect trigonal prismatic sheet of 12 formula units between the two faces of a film of the insulator. The film was melted and quenched alone by the learned potential PET-MAD, with every mass set to 25 u, and four hydrogens on each face, which extra anions balance (two H₂O in an oxide). Restraints kept it within 21 Å, the anions apart, and each hydrogen on an anion near its face. That potential, with D3's dispersion, laid the sheet on the film and set the stack's height. Then r²SCAN+rVV10 relaxed its atoms for up to about eight steps at Γ, and r²SCAN at one other k-point lined up the sheet and the film's middle by the potentials at their atoms. The insulator's edges are medians over 6 cells of the glass alone, which PET-MAD quenched and r²SCAN relaxed. They are from PBE0 with 1/ε∞ of exact exchange, in one snapshot of PET-MAD's zero-point and 300 K vibrations. The sheet is cut from the 2H crystal, as r²SCAN+rVV10 relaxes that. Its edges are the free sheet's in HSE06, each moved as spin–orbit coupling moves r²SCAN's. The code is our DFT code, but for the crystal, the spin–orbit shifts and the glass's ε∞, which are VASP's. The optical permittivity is from r²SCAN in VASP.", "check_against_measurements": {"summary": "This method failed its check, against 20 barriers for holes by photoemission on MoS₂ and WS₂ of one or more layers. A change of insulator was 1.31 eV off (root mean square), where 0.5 was allowed and predicting no change gives 1.28. The values were 1.0 eV off, and the worst, one each of TiO₂ and ZnO, 2.5 eV. Three changes of channel on silica were 0.95 eV off, against 0.57. Six conduction edges by internal photoemission were from 0.4 eV too low to 1.4 eV too high. These figures are from before hydrogen was tethered to the anions in the melt. The channel's gap, which the barrier for electrons subtracts, is unchecked, as are the density, the permittivity and the bonds.", "properties": {}}, "caveats": ["The barriers rest on the dipoles of the film's faces, which the potential and the assumed amount of hydrogen set, and the standard errors leave that out. The potential feels no long-range field, and nothing keeps a film unpolarised. So a stack's barriers are for the film's middle, between faces whose own can differ by 2 eV. An insulator that is grown on a sheet may meet it quite differently, and its screening of the sheet's gap isn't included.", "A stack has a gap if r²SCAN gives it over 0.3 eV at its one k-point. The others are averaged in, and the mean is unsound if they are the majority.", "By our own rule, a cell is partly crystallised if its cations' strongest Bragg peak is over half a perfect crystal's. Glassy ones have 0.15 to 0.4 of it, and some lie between.", "The hybrid's gaps of these glasses can miss those of real films by about 2 eV either way. Silica's is 9.9 eV against a measured 8.9 (Afanas'ev and Stesmans, 2000).", "The quick quench leaves defects in some films, such as molecules of water, or silicon with under four anions."], "percent_of_stacks_with_a_gap": 100.0, "channel_gap_ev": 2.088, "values": {"electron_barrier_ev": 3.649, "hole_barrier_ev": 1.206, "insulator_gap_ev": 6.943, "density_g_cm3": 3.701, "optical_permittivity": 3.163}, "standard_errors_of_sampling": {"electron_barrier_ev": 0.127, "hole_barrier_ev": 0.104, "insulator_gap_ev": 0.08, "density_g_cm3": 0.024, "optical_permittivity": 0.011}, "standard_deviation_between_stacks_ev": 0.403, "with_the_glass_edges_from": {"r2scan": {"electron_barrier_ev": 2.955, "hole_barrier_ev": -0.295}, "hse06": {"electron_barrier_ev": 3.227, "hole_barrier_ev": 0.504}, "dielectric_dependent_pbe0_at_rest": {"electron_barrier_ev": 3.765, "hole_barrier_ev": 1.325}}, "partly_crystallised_but_counted_with_the_rest": {"stacks": "0 of 16", "cells_of_the_glass": "0 of 6"}, "estimate_for_four_sheets": {"how": "No such stack was calculated. Four free sheets' edges are placed by the potentials at their outermost sheet's atoms, in the monolayer's line-up. They are from a 6×6 k-mesh, which can widen the gap by about 0.1 eV.", "electron_barrier_ev": 3.657, "hole_barrier_ev": 1.746, "channel_gap_ev": 1.541}, "definitions": "The barrier for holes is the channel's valence edge less the insulator's, and that for electrons is the insulator's conduction edge less the channel's. By our own rule, the glass's valence edge passes over one filled level for every 20 anions, which in oxides usually puts it 0.2 to 0.7 eV under the highest, and with nitrogen can put it further. Its conduction edge passes over up to as many empty levels that are spread over fewer than ten atoms.", "run_times": ["r²SCAN and HSE06 on the channel in our DFT code, 2 runs (3 to 12 atoms): 8 to 30 s each on 16 vCPUs (AMD EPYC, Intel Xeon).", "melt, quench and vibrations of the glass with PET-MAD, 6 runs (129 atoms): 2,192 to 3,341 s each on 4 vCPUs (AMD EPYC).", "r²SCAN relaxation of the glass in our DFT code, 6 runs (129 atoms): 73 to 225 s each on 16 vCPUs (AMD EPYC, Intel Xeon).", "levels of the glass in our DFT code, once with HSE06 and twice with dielectric-dependent PBE0, 6 runs (129 atoms): 179 to 435 s each on 16 vCPUs (AMD EPYC, Intel Xeon).", "melt and quench of the film with PET-MAD, 16 runs (154 atoms): 1,978 to 3,199 s each on 4 vCPUs (AMD EPYC).", "relaxation of the sheet on the film with PET-MAD and D3, 16 runs (190 atoms): 588 to 1,323 s each on 4 vCPUs (AMD EPYC).", "r²SCAN+rVV10 relaxation of the stack in our DFT code, 16 runs (190 atoms): 67 to 285 s each on 16 vCPUs (AMD EPYC)."]}